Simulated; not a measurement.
{"material": "amorphous Al₁O₀.₆N₀.₆ on 4H-SiC", "family": "amorphous insulators on GaN and silicon carbide", "design": {"channel": "4H-SiC", "host": "Al", "guest": null, "share": 0.1, "nitrogen": 0.5}, "what": "one periodic stack of amorphous Al₁O₀.₆N₀.₆ and 4H-SiC(0001), with two interfaces", "formula": "Al57C120H24N39O39Si120", "method": "Quenched from the melt with the learned potential PET-MAD, and partly relaxed in r²SCAN with the channel's inner planes held. The barriers use this stack's line-up, HSE06 edges for the channel, and dielectric-dependent PBE0 edges for the vibrating glass. The channel is two mirrored halves, whose backs are capped with hydrogen and face each other across a gap.", "check_against_measurements": {"summary": "Barriers for holes were compared with 18 photoemission values from three groups, mostly of simple oxides on GaN. A change of insulator within one group's values was 0.63 eV off, against 1.03 eV for predicting no change, but among the metal oxides alone it was hardly better than predicting no change. Barriers for electrons failed the same check (1.6 eV off, no better than no change), and oxynitrides, the interface's own dipole and the other properties are unchecked.", "properties": {"barrier for holes": {"bar": "missed, with an error in a change of 0.63 eV, where 0.5 was allowed and predicting no change gives 1.03", "least_change_taken_as_resolved": "0.65 eV"}}, "failed": {"barrier for electrons": "an error in a change of 1.63 eV, against a bar of 0.50 and 1.60 for predicting no change"}}, "known_limit": "Against 12 measured cases on GaN and SiC, ten of this method's conduction edges were within about 0.8 eV, as often high as low. MgO's was about 3 eV too low, and that of an oxide of Al and Ti 1.5 eV too high. So a change in the barrier for electrons between insulators was no better than predicting none.", "caveats": ["By our own rule, a cell is partly crystallised if its cations' strongest Bragg peak is over half a perfect crystal's. Glassy ones have 0.15 to 0.4 of it, and some lie between.", "The hybrid's gaps of these glasses can miss those of real films by about 2 eV either way. Silica's is 9.9 eV against a measured 8.9 (Afanas'ev and Stesmans, 2000), and MgO's barriers on GaN are 2.3 eV for holes and 0.1 for electrons, against a measured 1.2 and 2.8 (Supardan and colleagues, 2019)."], "against_photoemission": "This very pair wasn't compared. In the check's Al₂O₃ on 4H-SiC, the insulator's conduction edge over the channel's valence edge is 0.82 eV below one group's measured value, and the barrier for holes is 0.71 eV above one group's measured value. Nitrogen moves the valence edge, and this design may miss by another amount.", "quench_ps": 13.8, "partly_crystallised": false, "strongest_bragg_peak_of_the_cations": 0.319, "barriers_ev": {"electrons": 0.918, "holes": 0.64}, "r2scan_gap_at_one_k_point_ev": 1.543, "largest_force_left_ev_angstrom": 0.085, "structure_from_learned_potential": {"lattice_angstrom": [[9.228, 5.328, 0.0], [-9.228, 5.328, 0.0], [0.0, 0.0, 45.127]], "sites_fractional": [["Si", 0.0072, 0.5042, 0.6097], ["Si", 0.1734, 0.8449, 0.6111], ["Si", 0.007, 0.0067, 0.6069], ["Si", 0.1807, 0.3426, 0.609], ["Si", 0.3411, 0.676, 0.6083], ["Si", 0.3476, 0.1782, 0.6085], ["Si", 0.5116, 0.5084, 0.6076], ["Si", 0.6717, 0.8379, 0.606], ["Si", 0.5081, 0.0073, 0.6056], ["Si", 0.6761, 0.3394, 0.6049], ["Si", 0.8418, 0.6732, 0.6064], ["Si", 0.838, 0.1707, 0.6048], ["C", 0.1715, 0.6736, 0.5957], ["C", 0.3394, 0.0068, 0.5944], ["C", 0.1766, 0.1745, 0.5948], ["C", 0.3423, 0.5082, 0.5943], ["C", 0.5054, 0.8389, 0.5928], ["C", 0.509, 0.3417, 0.5928], ["C", 0.6748, 0.6729, 0.5929], ["C", 0.8386, 0.0045, 0.5924], ["C", 0.673, 0.1714, 0.5914], ["C", 0.8434, 0.5067, 0.5934], ["C", 0.007, 0.8399, 0.5936], ["C", 0.0095, 0.339, 0.5949], ["Si", 0.167, 0.6681, 0.5527], ["Si", 0.3334, 0.0006, 0.552], ["Si", 0.1686, 0.1683, 0.552], ["Si", 0.3345, 0.5012, 0.5519], ["Si", 0.5004, 0.8339, 0.5511], ["Si", 0.5009, 0.3345, 0.5513], ["Si", 0.6679, 0.6674, 0.5512], ["Si", 0.8339, 0.0003, 0.5509], ["Si", 0.6672, 0.1669, 0.5504], ["Si", 0.8357, 0.5015, 0.5514], ["Si", 0.0015, 0.8343, 0.5517], ["Si", 0.0024, 0.335, 0.5519], ["C", 0.1667, 0.5, 0.5376], ["C", 0.3333, 0.8333, 0.5376], ["C", 0.1667, 1.0, 0.5376], ["C", 0.3333, 0.3333, 0.5376], ["C", 0.5, 0.6667, 0.5376], ["C", 0.5, 0.1667, 0.5376], ["C", 0.6667, 0.5, 0.5376], ["C", 0.8333, 0.8333, 0.5376], ["C", 0.6667, 1.0, 0.5376], ["C", 0.8333, 0.3333, 0.5376], ["C", 0.0, 0.6667, 0.5376], ["C", 0.0, 0.1667, 0.5376], ["Si", 0.1667, 0.5, 0.4957], ["Si", 0.3333, 0.8333, 0.4957], ["Si", 0.1667, 1.0, 0.4957], ["Si", 0.3333, 0.3333, 0.4957], ["Si", 0.5, 0.6667, 0.4957], ["Si", 0.5, 0.1667, 0.4957], ["Si", 0.6667, 0.5, 0.4957], ["Si", 0.8333, 0.8333, 0.4957], ["Si", 0.6667, 1.0, 0.4957], ["Si", 0.8333, 0.3333, 0.4957], ["Si", 0.0, 0.6667, 0.4957], ["Si", 0.0, 0.1667, 0.4957], ["C", 0.1667, 0.6667, 0.4817], ["C", 0.3333, 0.0, 0.4817], ["C", 0.1667, 0.1667, 0.4817], ["C", 0.3333, 0.5, 0.4817], ["C", 0.5, 0.8333, 0.4817], ["C", 0.5, 0.3333, 0.4817], ["C", 0.6667, 0.6667, 0.4817], ["C", 0.8333, 0.0, 0.4817], ["C", 0.6667, 0.1667, 0.4817], ["C", 0.8333, 0.5, 0.4817], ["C", 0.0, 0.8333, 0.4817], ["C", 0.0, 0.3333, 0.4817], ["Si", 0.1667, 0.6667, 0.4399], ["Si", 0.3333, 0.0, 0.4399], ["Si", 0.1667, 0.1667, 0.4399], ["Si", 0.3333, 0.5, 0.4399], ["Si", 0.5, 0.8333, 0.4399], ["Si", 0.5, 0.3333, 0.4399], ["Si", 0.6667, 0.6667, 0.4399], ["Si", 0.8333, 0.0, 0.4399], ["Si", 0.6667, 0.1667, 0.4399], ["Si", 0.8333, 0.5, 0.4399], ["Si", 0.0, 0.8333, 0.4399], ["Si", 0.0, 0.3333, 0.4399], ["C", 1.0, 0.5, 0.4261], ["C", 0.1667, 0.8333, 0.4261], ["C", 0.0, 0.0, 0.4261], ["C", 0.1667, 0.3333, 0.4261], ["C", 0.3333, 0.6667, 0.4261], ["C", 0.3333, 0.1667, 0.4261], ["C", 0.5, 0.5, 0.4261], ["C", 0.6667, 0.8333, 0.4261], ["C", 0.5, 1.0, 0.4261], ["C", 0.6667, 0.3333, 0.4261], ["C", 0.8333, 0.6667, 0.4261], ["C", 0.8333, 0.1667, 0.4261], ["Si", 1.0, 0.5, 0.3841], ["Si", 0.1667, 0.8333, 0.3841], ["Si", 0.0, 0.0, 0.3841], ["Si", 0.1667, 0.3333, 0.3841], ["Si", 0.3333, 0.6667, 0.3841], ["Si", 0.3333, 0.1667, 0.3841], ["Si", 0.5, 0.5, 0.3841], ["Si", 0.6667, 0.8333, 0.3841], ["Si", 0.5, 1.0, 0.3841], ["Si", 0.6667, 0.3333, 0.3841], ["Si", 0.8333, 0.6667, 0.3841], ["Si", 0.8333, 0.1667, 0.3841], ["C", 0.1667, 0.6667, 0.3701], ["C", 0.3333, 0.0, 0.3701], ["C", 0.1667, 0.1667, 0.3701], ["C", 0.3333, 0.5, 0.3701], ["C", 0.5, 0.8333, 0.3701], ["C", 0.5, 0.3333, 0.3701], ["C", 0.6667, 0.6667, 0.3701], ["C", 0.8333, 0.0, 0.3701], ["C", 0.6667, 0.1667, 0.3701], ["C", 0.8333, 0.5, 0.3701], ["C", 0.0, 0.8333, 0.3701], ["C", 0.0, 0.3333, 0.3701], ["H", 0.1667, 0.6667, 0.3464], ["H", 0.3333, 0.0, 0.3464], ["H", 0.1667, 0.1667, 0.3464], ["H", 0.3333, 0.5, 0.3464], ["H", 0.5, 0.8333, 0.3464], ["H", 0.5, 0.3333, 0.3464], ["H", 0.6667, 0.6667, 0.3464], ["H", 0.8333, 0.0, 0.3464], ["H", 0.6667, 0.1667, 0.3464], ["H", 0.8333, 0.5, 0.3464], ["H", 0.0, 0.8333, 0.3464], ["H", 0.0, 0.3333, 0.3464], ["Si", 0.9941, 0.5012, 0.9998], ["Si", 0.1599, 0.833, 0.9977], ["Si", 0.9921, 0.0002, 0.9992], ["Si", 0.1596, 0.3325, 0.0006], ["Si", 0.3278, 0.6681, 0.0014], ["Si", 0.3274, 0.1636, 0.9989], ["Si", 0.4944, 0.4982, 0.0017], ["Si", 0.6632, 0.8347, 0.0003], ["Si", 0.4957, 0.9998, 0.9992], ["Si", 0.6587, 0.3292, 0.0], ["Si", 0.8245, 0.6672, 0.0007], ["Si", 0.8245, 0.1622, 0.9986], ["C", 0.1604, 0.6673, 0.0137], ["C", 0.327, 0.9974, 0.0129], ["C", 0.1619, 0.1661, 0.0135], ["C", 0.3284, 0.5003, 0.0138], ["C", 0.4957, 0.833, 0.0137], ["C", 0.4942, 0.331, 0.0142], ["C", 0.6593, 0.6658, 0.0144], ["C", 0.8283, 0.999, 0.0147], ["C", 0.661, 0.1658, 0.0137], ["C", 0.827, 0.4986, 0.0129], ["C", 0.9951, 0.8331, 0.013], ["C", 0.9934, 0.3337, 0.0131], ["Si", 0.1655, 0.6673, 0.0559], ["Si", 0.3319, 0.9994, 0.0552], ["Si", 0.1657, 0.1662, 0.0555], ["Si", 0.3326, 0.5, 0.0561], ["Si", 0.4996, 0.8338, 0.0558], ["Si", 0.4988, 0.3323, 0.056], ["Si", 0.6658, 0.6669, 0.0562], ["Si", 0.8328, 1.0, 0.0559], ["Si", 0.6657, 0.1664, 0.0556], ["Si", 0.8325, 0.4995, 0.0557], ["Si", 0.9998, 0.8338, 0.0553], ["Si", 0.9986, 0.3332, 0.0555], ["C", 0.1667, 0.5, 0.0696], ["C", 0.3333, 0.8333, 0.0696], ["C", 0.1667, 1.0, 0.0696], ["C", 0.3333, 0.3333, 0.0696], ["C", 0.5, 0.6667, 0.0696], ["C", 0.5, 0.1667, 0.0696], ["C", 0.6667, 0.5, 0.0696], ["C", 0.8333, 0.8333, 0.0696], ["C", 0.6667, 1.0, 0.0696], ["C", 0.8333, 0.3333, 0.0696], ["C", 0.0, 0.6667, 0.0696], ["C", 0.0, 0.1667, 0.0696], ["Si", 0.1667, 0.5, 0.1116], ["Si", 0.3333, 0.8333, 0.1116], ["Si", 0.1667, 1.0, 0.1116], ["Si", 0.3333, 0.3333, 0.1116], ["Si", 0.5, 0.6667, 0.1116], ["Si", 0.5, 0.1667, 0.1116], ["Si", 0.6667, 0.5, 0.1116], ["Si", 0.8333, 0.8333, 0.1116], ["Si", 0.6667, 1.0, 0.1116], ["Si", 0.8333, 0.3333, 0.1116], ["Si", 0.0, 0.6667, 0.1116], ["Si", 0.0, 0.1667, 0.1116], ["C", 0.1667, 0.6667, 0.1256], ["C", 0.3333, 0.0, 0.1256], ["C", 0.1667, 0.1667, 0.1256], ["C", 0.3333, 0.5, 0.1256], ["C", 0.5, 0.8333, 0.1256], ["C", 0.5, 0.3333, 0.1256], ["C", 0.6667, 0.6667, 0.1256], ["C", 0.8333, 0.0, 0.1256], ["C", 0.6667, 0.1667, 0.1256], ["C", 0.8333, 0.5, 0.1256], ["C", 0.0, 0.8333, 0.1256], ["C", 0.0, 0.3333, 0.1256], ["Si", 0.1667, 0.6667, 0.1674], ["Si", 0.3333, 0.0, 0.1674], ["Si", 0.1667, 0.1667, 0.1674], ["Si", 0.3333, 0.5, 0.1674], ["Si", 0.5, 0.8333, 0.1674], ["Si", 0.5, 0.3333, 0.1674], ["Si", 0.6667, 0.6667, 0.1674], ["Si", 0.8333, 0.0, 0.1674], ["Si", 0.6667, 0.1667, 0.1674], ["Si", 0.8333, 0.5, 0.1674], ["Si", 0.0, 0.8333, 0.1674], ["Si", 0.0, 0.3333, 0.1674], ["C", 1.0, 0.5, 0.1812], ["C", 0.1667, 0.8333, 0.1812], ["C", 0.0, 0.0, 0.1812], ["C", 0.1667, 0.3333, 0.1812], ["C", 0.3333, 0.6667, 0.1812], ["C", 0.3333, 0.1667, 0.1812], ["C", 0.5, 0.5, 0.1812], ["C", 0.6667, 0.8333, 0.1812], ["C", 0.5, 1.0, 0.1812], ["C", 0.6667, 0.3333, 0.1812], ["C", 0.8333, 0.6667, 0.1812], ["C", 0.8333, 0.1667, 0.1812], ["Si", 1.0, 0.5, 0.2232], ["Si", 0.1667, 0.8333, 0.2232], ["Si", 0.0, 0.0, 0.2232], ["Si", 0.1667, 0.3333, 0.2232], ["Si", 0.3333, 0.6667, 0.2232], ["Si", 0.3333, 0.1667, 0.2232], ["Si", 0.5, 0.5, 0.2232], ["Si", 0.6667, 0.8333, 0.2232], ["Si", 0.5, 1.0, 0.2232], ["Si", 0.6667, 0.3333, 0.2232], ["Si", 0.8333, 0.6667, 0.2232], ["Si", 0.8333, 0.1667, 0.2232], ["C", 0.1667, 0.6667, 0.2372], ["C", 0.3333, 0.0, 0.2372], ["C", 0.1667, 0.1667, 0.2372], ["C", 0.3333, 0.5, 0.2372], ["C", 0.5, 0.8333, 0.2372], ["C", 0.5, 0.3333, 0.2372], ["C", 0.6667, 0.6667, 0.2372], ["C", 0.8333, 0.0, 0.2372], ["C", 0.6667, 0.1667, 0.2372], ["C", 0.8333, 0.5, 0.2372], ["C", 0.0, 0.8333, 0.2372], ["C", 0.0, 0.3333, 0.2372], ["H", 0.1667, 0.6667, 0.2609], ["H", 0.3333, 0.0, 0.2609], ["H", 0.1667, 0.1667, 0.2609], ["H", 0.3333, 0.5, 0.2609], ["H", 0.5, 0.8333, 0.2609], ["H", 0.5, 0.3333, 0.2609], ["H", 0.6667, 0.6667, 0.2609], ["H", 0.8333, 0.0, 0.2609], ["H", 0.6667, 0.1667, 0.2609], ["H", 0.8333, 0.5, 0.2609], ["H", 0.0, 0.8333, 0.2609], ["H", 0.0, 0.3333, 0.2609], ["Al", 0.8167, 0.8408, 0.9417], ["Al", 0.5786, 0.5592, 0.7217], ["O", 0.3701, 0.6705, 0.8116], ["Al", 0.4217, 0.7488, 0.7774], ["Al", 0.8868, 0.6218, 0.7325], ["Al", 0.3258, 0.3306, 0.948], ["Al", 0.1613, 0.5057, 0.9473], ["Al", 0.9842, 0.1769, 0.9452], ["O", 0.4092, 0.0643, 0.6908], ["Al", 0.1427, 0.4641, 0.6708], ["Al", 0.2422, 0.1422, 0.7369], ["N", 0.6112, 0.4056, 0.8561], ["Al", 0.7163, 0.0649, 0.7686], ["Al", 0.0235, 0.1488, 0.7066], ["Al", 0.0703, 0.2441, 0.7739], ["N", 0.5394, 0.9573, 0.7891], ["N", 0.757, 0.9199, 0.9098], ["O", 0.8467, 0.0135, 0.6953], ["O", 0.9818, 0.7841, 0.755], ["O", 0.5921, 0.4249, 0.9113], ["N", 0.303, 0.033, 0.7568], ["Al", 0.8397, 0.0065, 0.6569], ["Al", 0.8007, 0.234, 0.887], ["Al", 0.3253, 0.3142, 0.6706], ["Al", 0.6832, 0.6749, 0.6614], ["O", 0.5211, 0.0129, 0.6427], ["O", 0.1409, 0.7919, 0.8039], ["N", 0.6721, 0.8398, 0.645], ["Al", 0.5943, 0.9945, 0.8297], ["N", 0.2783, 0.4142, 0.8585], ["Al", 0.6691, 0.8141, 0.8754], ["N", 0.7095, 0.7113, 0.7004], ["Al", 0.7565, 0.4852, 0.8862], ["N", 0.7296, 0.1688, 0.8474], ["Al", 0.1868, 0.8437, 0.7646], ["N", 0.1587, 0.8526, 0.6491], ["O", 0.3664, 0.0631, 0.91], ["O", 0.4907, 0.6679, 0.8691], ["Al", 0.1524, 0.0017, 0.9419], ["N", 0.327, 0.1656, 0.96], ["Al", 0.3838, 0.322, 0.7887], ["O", 0.6928, 0.4852, 0.7322], ["O", 0.9014, 0.8583, 0.8015], ["N", 0.3282, 0.1922, 0.8572], ["O", 0.3129, 0.3332, 0.9101], ["Al", 0.2491, 0.8289, 0.8388], ["Al", 0.6532, 0.4953, 0.9464], ["O", 0.2098, 0.5248, 0.9104], ["O", 0.8123, 0.5285, 0.7979], ["Al", 0.1156, 0.5401, 0.7366], ["N", 0.6334, 0.1577, 0.747], ["Al", 0.4822, 0.1002, 0.7747], ["N", 0.513, 0.2517, 0.8008], ["Al", 0.3295, 0.6658, 0.8853], ["O", 0.21, 0.366, 0.6467], ["Al", 0.3168, 0.462, 0.7314], ["O", 0.6692, 0.8371, 0.9638], ["O", 0.995, 0.0151, 0.6427], ["Al", 0.3801, 0.7272, 0.72], ["N", 0.1957, 0.1508, 0.6948], ["O", 0.2006, 0.6629, 0.8586], ["O", 0.7585, 0.9269, 0.7525], ["O", 0.5034, 0.498, 0.8084], ["N", 0.2349, 0.5594, 0.7037], ["Al", 0.6693, 0.0097, 0.9378], ["O", 0.3577, 0.6951, 0.6446], ["O", 0.9873, 0.4313, 0.8223], ["O", 0.5318, 0.5208, 0.6438], ["N", 0.4952, 0.996, 0.9613], ["Al", 0.9714, 0.6666, 0.9426], ["N", 0.8835, 0.2139, 0.7867], ["N", 0.9874, 0.2223, 0.9052], ["N", 0.9231, 0.4725, 0.7473], ["Al", 0.9469, 0.7138, 0.8094], ["Al", 0.494, 0.1936, 0.8414], ["N", 0.1557, 0.8291, 0.9571], ["Al", 0.4375, 0.3684, 0.8782], ["N", 0.6944, 0.2447, 0.6915], ["Al", 0.1721, 0.3589, 0.893], ["O", 0.8444, 0.8315, 0.8635], ["Al", 0.5561, 0.0694, 0.711], ["N", 0.8107, 0.6632, 0.9624], ["Al", 0.5087, 0.8512, 0.6603], ["Al", 0.2442, 0.0284, 0.6712], ["O", 0.001, 0.2958, 0.6882], ["Al", 0.0068, 0.536, 0.8551], ["Al", 0.902, 0.2311, 0.8287], ["O", 0.9818, 0.6589, 0.7], ["Al", 0.8643, 0.9394, 0.8319], ["Al", 0.1906, 0.232, 0.8389], ["N", 0.0484, 0.1017, 0.7462], ["N", 0.5349, 0.8864, 0.7011], ["Al", 0.8517, 0.3073, 0.6671], ["O", 0.153, 0.8868, 0.8616], ["N", 0.3716, 0.1942, 0.6466], ["N", 0.4347, 0.9848, 0.849], ["N", 0.8822, 0.6626, 0.9081], ["Al", 0.6943, 0.8622, 0.715], ["O", 0.3094, 0.6666, 0.9641], ["O", 0.9375, 0.6579, 0.8469], ["Al", 0.3386, 0.8347, 0.944], ["O", 0.0088, 0.5221, 0.9614], ["Al", 0.8965, 0.4094, 0.7871], ["O", 0.4205, 0.4434, 0.699], ["O", 0.8397, 0.6702, 0.6439], ["N", 0.0028, 0.4969, 0.6492], ["O", 0.3646, 0.3308, 0.7491], ["Al", 0.2372, 0.0466, 0.8826], ["Al", 0.9457, 0.0463, 0.8893], ["N", 0.4736, 0.6463, 0.7438], ["N", 0.2621, 0.729, 0.7517], ["Al", 0.5129, 0.1598, 0.9388], ["Al", 0.5408, 0.1883, 0.6626], ["N", 0.2014, 0.2563, 0.8002], ["N", 0.9897, 0.0017, 0.9604], ["N", 0.8915, 0.4274, 0.8844], ["O", 0.4906, 0.4839, 0.9638], ["N", 0.4039, 0.8228, 0.9082], ["N", 0.9859, 0.1204, 0.8468], ["O", 0.1508, 0.4037, 0.7516], ["O", 0.832, 0.1611, 0.642], ["O", 0.643, 0.3319, 0.9626], ["Al", 0.405, 0.5586, 0.8331], ["Al", 0.636, 0.4426, 0.8161], ["Al", 0.926, 0.9224, 0.7624], ["Al", 0.7365, 0.3376, 0.729], ["N", 0.1624, 0.3412, 0.9616], ["Al", 0.9783, 0.7938, 0.8791], ["Al", 0.0054, 0.6779, 0.6629], ["N", 0.0727, 0.9869, 0.9041], ["O", 0.68, 0.8902, 0.8381], ["Al", 0.4754, 0.9966, 0.8902], ["N", 0.6384, 0.1322, 0.9111], ["N", 0.8196, 0.1511, 0.9618], ["O", 0.6855, 0.3247, 0.6404]]}, "structure_after_r2scan": {"lattice_angstrom": [[9.228, 5.328, 0.0], [-9.228, 5.328, 0.0], [0.0, 0.0, 45.127]], "sites_fractional": [["Si", 0.0032, 0.4973, 0.6098], ["Si", 0.1688, 0.8376, 0.6111], ["Si", 0.0032, 0.0017, 0.6068], ["Si", 0.1772, 0.3364, 0.6087], ["Si", 0.3374, 0.6702, 0.6081], ["Si", 0.3434, 0.1714, 0.6086], ["Si", 0.5082, 0.5031, 0.6075], ["Si", 0.6683, 0.8325, 0.606], ["Si", 0.5047, 0.0014, 0.6056], ["Si", 0.6722, 0.3338, 0.6056], ["Si", 0.8385, 0.6679, 0.6064], ["Si", 0.8344, 0.1653, 0.6047], ["C", 0.168, 0.6677, 0.5956], ["C", 0.3363, 0.0011, 0.5944], ["C", 0.1734, 0.1691, 0.5946], ["C", 0.339, 0.503, 0.5943], ["C", 0.5026, 0.8341, 0.5927], ["C", 0.5056, 0.3364, 0.5931], ["C", 0.6721, 0.6683, 0.5928], ["C", 0.8354, 0.9999, 0.5923], ["C", 0.6698, 0.1669, 0.5916], ["C", 0.8396, 0.5012, 0.5937], ["C", 0.0039, 0.8353, 0.5936], ["C", 0.0063, 0.3335, 0.5948], ["Si", 0.1663, 0.667, 0.5527], ["Si", 0.3329, 0.9996, 0.5521], ["Si", 0.1682, 0.1674, 0.5521], ["Si", 0.3341, 0.5004, 0.552], ["Si", 0.5001, 0.8333, 0.5511], ["Si", 0.5006, 0.3337, 0.5515], ["Si", 0.6676, 0.6668, 0.5512], ["Si", 0.8333, 0.9995, 0.5509], ["Si", 0.6667, 0.1663, 0.5506], ["Si", 0.8349, 0.5005, 0.5516], ["Si", 0.0009, 0.8336, 0.5518], ["Si", 0.0019, 0.334, 0.5519], ["C", 0.1667, 0.5, 0.5376], ["C", 0.3333, 0.8333, 0.5376], ["C", 0.1667, 1.0, 0.5376], ["C", 0.3333, 0.3333, 0.5376], ["C", 0.5, 0.6667, 0.5376], ["C", 0.5, 0.1667, 0.5376], ["C", 0.6667, 0.5, 0.5376], ["C", 0.8333, 0.8333, 0.5376], ["C", 0.6667, 1.0, 0.5376], ["C", 0.8333, 0.3333, 0.5376], ["C", 0.0, 0.6667, 0.5376], ["C", 0.0, 0.1667, 0.5376], ["Si", 0.1667, 0.5, 0.4957], ["Si", 0.3333, 0.8333, 0.4957], ["Si", 0.1667, 1.0, 0.4957], ["Si", 0.3333, 0.3333, 0.4957], ["Si", 0.5, 0.6667, 0.4957], ["Si", 0.5, 0.1667, 0.4957], ["Si", 0.6667, 0.5, 0.4957], ["Si", 0.8333, 0.8333, 0.4957], ["Si", 0.6667, 1.0, 0.4957], ["Si", 0.8333, 0.3333, 0.4957], ["Si", 0.0, 0.6667, 0.4957], ["Si", 0.0, 0.1667, 0.4957], ["C", 0.1667, 0.6667, 0.4817], ["C", 0.3333, 0.0, 0.4817], ["C", 0.1667, 0.1667, 0.4817], ["C", 0.3333, 0.5, 0.4817], ["C", 0.5, 0.8333, 0.4817], ["C", 0.5, 0.3333, 0.4817], ["C", 0.6667, 0.6667, 0.4817], ["C", 0.8333, 0.0, 0.4817], ["C", 0.6667, 0.1667, 0.4817], ["C", 0.8333, 0.5, 0.4817], ["C", 0.0, 0.8333, 0.4817], ["C", 0.0, 0.3333, 0.4817], ["Si", 0.1667, 0.6667, 0.4399], ["Si", 0.3333, 0.0, 0.4399], ["Si", 0.1667, 0.1667, 0.4399], ["Si", 0.3333, 0.5, 0.4399], ["Si", 0.5, 0.8333, 0.4399], ["Si", 0.5, 0.3333, 0.4399], ["Si", 0.6667, 0.6667, 0.4399], ["Si", 0.8333, 0.0, 0.4399], ["Si", 0.6667, 0.1667, 0.4399], ["Si", 0.8333, 0.5, 0.4399], ["Si", 0.0, 0.8333, 0.4399], ["Si", 0.0, 0.3333, 0.4399], ["C", 1.0, 0.5, 0.4261], ["C", 0.1667, 0.8333, 0.4261], ["C", 0.0, 0.0, 0.4261], ["C", 0.1667, 0.3333, 0.4261], ["C", 0.3333, 0.6667, 0.4261], ["C", 0.3333, 0.1667, 0.4261], ["C", 0.5, 0.5, 0.4261], ["C", 0.6667, 0.8333, 0.4261], ["C", 0.5, 1.0, 0.4261], ["C", 0.6667, 0.3333, 0.4261], ["C", 0.8333, 0.6667, 0.4261], ["C", 0.8333, 0.1667, 0.4261], ["Si", 1.0, 0.5, 0.3841], ["Si", 0.1667, 0.8333, 0.3841], ["Si", 0.0, 0.0, 0.3841], ["Si", 0.1667, 0.3333, 0.3841], ["Si", 0.3333, 0.6667, 0.3841], ["Si", 0.3333, 0.1667, 0.3841], ["Si", 0.5, 0.5, 0.3841], ["Si", 0.6667, 0.8333, 0.3841], ["Si", 0.5, 1.0, 0.3841], ["Si", 0.6667, 0.3333, 0.3841], ["Si", 0.8333, 0.6667, 0.3841], ["Si", 0.8333, 0.1667, 0.3841], ["C", 0.1667, 0.6667, 0.3701], ["C", 0.3333, 0.0, 0.3701], ["C", 0.1667, 0.1667, 0.3701], ["C", 0.3333, 0.5, 0.3701], ["C", 0.5, 0.8333, 0.3701], ["C", 0.5, 0.3333, 0.3701], ["C", 0.6667, 0.6667, 0.3701], ["C", 0.8333, 0.0, 0.3701], ["C", 0.6667, 0.1667, 0.3701], ["C", 0.8333, 0.5, 0.3701], ["C", 0.0, 0.8333, 0.3701], ["C", 0.0, 0.3333, 0.3701], ["H", 0.1667, 0.6667, 0.3464], ["H", 0.3333, 0.0, 0.3464], ["H", 0.1667, 0.1667, 0.3464], ["H", 0.3333, 0.5, 0.3464], ["H", 0.5, 0.8333, 0.3464], ["H", 0.5, 0.3333, 0.3464], ["H", 0.6667, 0.6667, 0.3464], ["H", 0.8333, 0.0, 0.3464], ["H", 0.6667, 0.1667, 0.3464], ["H", 0.8333, 0.5, 0.3464], ["H", 0.0, 0.8333, 0.3464], ["H", 0.0, 0.3333, 0.3464], ["Si", 0.9953, 0.4996, 0.0001], ["Si", 0.1598, 0.8299, 0.9983], ["Si", 0.9934, 0.9998, 0.9999], ["Si", 0.1617, 0.3307, 0.0004], ["Si", 0.329, 0.6662, 0.0013], ["Si", 0.3287, 0.1619, 0.9987], ["Si", 0.4986, 0.4973, 0.9999], ["Si", 0.6625, 0.8337, 0.0011], ["Si", 0.4961, 0.9992, 0.9988], ["Si", 0.6625, 0.3301, 0.0003], ["Si", 0.8268, 0.6683, 0.0007], ["Si", 0.8246, 0.1609, 0.9984], ["C", 0.1617, 0.6654, 0.014], ["C", 0.3276, 0.996, 0.013], ["C", 0.1634, 0.1654, 0.0137], ["C", 0.3314, 0.499, 0.0131], ["C", 0.4954, 0.8322, 0.0139], ["C", 0.4957, 0.3303, 0.0138], ["C", 0.6603, 0.6648, 0.0142], ["C", 0.8288, 0.9983, 0.015], ["C", 0.6619, 0.1648, 0.0138], ["C", 0.8298, 0.4999, 0.0133], ["C", 0.9967, 0.8331, 0.0135], ["C", 0.9948, 0.3322, 0.013], ["Si", 0.1657, 0.6669, 0.0558], ["Si", 0.3321, 0.9991, 0.0551], ["Si", 0.166, 0.1662, 0.0555], ["Si", 0.3334, 0.4998, 0.0557], ["Si", 0.4993, 0.8335, 0.0557], ["Si", 0.4988, 0.3322, 0.0556], ["Si", 0.6654, 0.6662, 0.056], ["Si", 0.8328, 0.9999, 0.0559], ["Si", 0.6657, 0.166, 0.0554], ["Si", 0.833, 0.4998, 0.0556], ["Si", 0.9999, 0.8337, 0.0555], ["Si", 0.9987, 0.3328, 0.0553], ["C", 0.1667, 0.5, 0.0696], ["C", 0.3333, 0.8333, 0.0696], ["C", 0.1667, 1.0, 0.0696], ["C", 0.3333, 0.3333, 0.0696], ["C", 0.5, 0.6667, 0.0696], ["C", 0.5, 0.1667, 0.0696], ["C", 0.6667, 0.5, 0.0696], ["C", 0.8333, 0.8333, 0.0696], ["C", 0.6667, 1.0, 0.0696], ["C", 0.8333, 0.3333, 0.0696], ["C", 0.0, 0.6667, 0.0696], ["C", 0.0, 0.1667, 0.0696], ["Si", 0.1667, 0.5, 0.1116], ["Si", 0.3333, 0.8333, 0.1116], ["Si", 0.1667, 1.0, 0.1116], ["Si", 0.3333, 0.3333, 0.1116], ["Si", 0.5, 0.6667, 0.1116], ["Si", 0.5, 0.1667, 0.1116], ["Si", 0.6667, 0.5, 0.1116], ["Si", 0.8333, 0.8333, 0.1116], ["Si", 0.6667, 1.0, 0.1116], ["Si", 0.8333, 0.3333, 0.1116], ["Si", 0.0, 0.6667, 0.1116], ["Si", 0.0, 0.1667, 0.1116], ["C", 0.1667, 0.6667, 0.1256], ["C", 0.3333, 0.0, 0.1256], ["C", 0.1667, 0.1667, 0.1256], ["C", 0.3333, 0.5, 0.1256], ["C", 0.5, 0.8333, 0.1256], ["C", 0.5, 0.3333, 0.1256], ["C", 0.6667, 0.6667, 0.1256], ["C", 0.8333, 0.0, 0.1256], ["C", 0.6667, 0.1667, 0.1256], ["C", 0.8333, 0.5, 0.1256], ["C", 0.0, 0.8333, 0.1256], ["C", 0.0, 0.3333, 0.1256], ["Si", 0.1667, 0.6667, 0.1674], ["Si", 0.3333, 0.0, 0.1674], ["Si", 0.1667, 0.1667, 0.1674], ["Si", 0.3333, 0.5, 0.1674], ["Si", 0.5, 0.8333, 0.1674], ["Si", 0.5, 0.3333, 0.1674], ["Si", 0.6667, 0.6667, 0.1674], ["Si", 0.8333, 0.0, 0.1674], ["Si", 0.6667, 0.1667, 0.1674], ["Si", 0.8333, 0.5, 0.1674], ["Si", 0.0, 0.8333, 0.1674], ["Si", 0.0, 0.3333, 0.1674], ["C", 1.0, 0.5, 0.1812], ["C", 0.1667, 0.8333, 0.1812], ["C", 0.0, 0.0, 0.1812], ["C", 0.1667, 0.3333, 0.1812], ["C", 0.3333, 0.6667, 0.1812], ["C", 0.3333, 0.1667, 0.1812], ["C", 0.5, 0.5, 0.1812], ["C", 0.6667, 0.8333, 0.1812], ["C", 0.5, 1.0, 0.1812], ["C", 0.6667, 0.3333, 0.1812], ["C", 0.8333, 0.6667, 0.1812], ["C", 0.8333, 0.1667, 0.1812], ["Si", 1.0, 0.5, 0.2232], ["Si", 0.1667, 0.8333, 0.2232], ["Si", 0.0, 0.0, 0.2232], ["Si", 0.1667, 0.3333, 0.2232], ["Si", 0.3333, 0.6667, 0.2232], ["Si", 0.3333, 0.1667, 0.2232], ["Si", 0.5, 0.5, 0.2232], ["Si", 0.6667, 0.8333, 0.2232], ["Si", 0.5, 1.0, 0.2232], ["Si", 0.6667, 0.3333, 0.2232], ["Si", 0.8333, 0.6667, 0.2232], ["Si", 0.8333, 0.1667, 0.2232], ["C", 0.1667, 0.6667, 0.2372], ["C", 0.3333, 0.0, 0.2372], ["C", 0.1667, 0.1667, 0.2372], ["C", 0.3333, 0.5, 0.2372], ["C", 0.5, 0.8333, 0.2372], ["C", 0.5, 0.3333, 0.2372], ["C", 0.6667, 0.6667, 0.2372], ["C", 0.8333, 0.0, 0.2372], ["C", 0.6667, 0.1667, 0.2372], ["C", 0.8333, 0.5, 0.2372], ["C", 0.0, 0.8333, 0.2372], ["C", 0.0, 0.3333, 0.2372], ["H", 0.1667, 0.6667, 0.2609], ["H", 0.3333, 0.0, 0.2609], ["H", 0.1667, 0.1667, 0.2609], ["H", 0.3333, 0.5, 0.2609], ["H", 0.5, 0.8333, 0.2609], ["H", 0.5, 0.3333, 0.2609], ["H", 0.6667, 0.6667, 0.2609], ["H", 0.8333, 0.0, 0.2609], ["H", 0.6667, 0.1667, 0.2609], ["H", 0.8333, 0.5, 0.2609], ["H", 0.0, 0.8333, 0.2609], ["H", 0.0, 0.3333, 0.2609], ["Al", 0.8146, 0.8397, 0.9437], ["Al", 0.5717, 0.5425, 0.7216], ["O", 0.3557, 0.6343, 0.8115], ["Al", 0.4072, 0.7144, 0.7776], ["Al", 0.8779, 0.5937, 0.7328], ["Al", 0.333, 0.3271, 0.9472], ["Al", 0.1628, 0.5006, 0.9475], ["Al", 0.9843, 0.1698, 0.9455], ["O", 0.3984, 0.0468, 0.6907], ["Al", 0.1292, 0.4435, 0.671], ["Al", 0.2262, 0.1097, 0.7371], ["N", 0.5775, 0.3532, 0.8575], ["Al", 0.6983, 0.0324, 0.7686], ["Al", 0.0117, 0.1291, 0.7075], ["Al", 0.053, 0.2081, 0.7731], ["N", 0.5224, 0.9235, 0.7889], ["N", 0.7427, 0.8954, 0.9102], ["O", 0.8345, 0.999, 0.6953], ["O", 0.9652, 0.7494, 0.7568], ["O", 0.5723, 0.3501, 0.9156], ["N", 0.2862, 0.9969, 0.756], ["Al", 0.8342, 0.9997, 0.6568], ["Al", 0.7904, 0.1948, 0.8855], ["Al", 0.3138, 0.2959, 0.671], ["Al", 0.678, 0.6658, 0.6611], ["O", 0.5158, 0.003, 0.6428], ["O", 0.1214, 0.7591, 0.8048], ["N", 0.6674, 0.832, 0.645], ["Al", 0.5751, 0.9584, 0.8297], ["N", 0.2556, 0.3711, 0.8573], ["Al", 0.6465, 0.7784, 0.8771], ["N", 0.6992, 0.695, 0.7001], ["Al", 0.7254, 0.417, 0.8869], ["N", 0.7162, 0.1275, 0.8468], ["Al", 0.1718, 0.8092, 0.7654], ["N", 0.1517, 0.8397, 0.6491], ["O", 0.3488, 0.0366, 0.9104], ["O", 0.4671, 0.6307, 0.8708], ["Al", 0.1492, 0.9916, 0.943], ["N", 0.3247, 0.1591, 0.96], ["Al", 0.3653, 0.289, 0.7889], ["O", 0.6836, 0.4642, 0.7319], ["O", 0.8758, 0.8176, 0.8019], ["N", 0.2884, 0.138, 0.8571], ["O", 0.3051, 0.314, 0.9095], ["Al", 0.2258, 0.7925, 0.8399], ["Al", 0.6755, 0.4927, 0.942], ["O", 0.1957, 0.4998, 0.91], ["O", 0.7902, 0.485, 0.7983], ["Al", 0.1036, 0.5074, 0.7366], ["N", 0.6192, 0.1319, 0.7475], ["Al", 0.4638, 0.0656, 0.7746], ["N", 0.4881, 0.2126, 0.8012], ["Al", 0.3129, 0.6426, 0.8857], ["O", 0.2023, 0.3529, 0.6465], ["Al", 0.3064, 0.4305, 0.7313], ["O", 0.6668, 0.8381, 0.9647], ["O", 0.9885, 0.0076, 0.6425], ["Al", 0.3683, 0.6994, 0.7205], ["N", 0.1835, 0.132, 0.6951], ["O", 0.1834, 0.6248, 0.8578], ["O", 0.7422, 0.8967, 0.7525], ["O", 0.4857, 0.46, 0.81], ["N", 0.2251, 0.5336, 0.7037], ["Al", 0.664, 0.0015, 0.9392], ["O", 0.353, 0.6872, 0.6442], ["O", 0.9722, 0.3934, 0.8213], ["O", 0.5282, 0.5145, 0.6435], ["N", 0.4939, 0.9937, 0.9608], ["Al", 0.9672, 0.657, 0.943], ["N", 0.8677, 0.1793, 0.7857], ["N", 0.9796, 0.1914, 0.9049], ["N", 0.9106, 0.4422, 0.747], ["Al", 0.9246, 0.6744, 0.8089], ["Al", 0.4536, 0.1465, 0.8407], ["N", 0.1521, 0.8214, 0.9579], ["Al", 0.3984, 0.3197, 0.8752], ["N", 0.6815, 0.2232, 0.6919], ["Al", 0.1592, 0.3341, 0.8928], ["O", 0.8141, 0.782, 0.8647], ["Al", 0.5406, 0.0461, 0.7113], ["N", 0.8165, 0.6695, 0.9624], ["Al", 0.5016, 0.8391, 0.6604], ["Al", 0.2351, 0.0135, 0.6712], ["O", 0.987, 0.2765, 0.6879], ["Al", 0.9891, 0.4973, 0.8537], ["Al", 0.8854, 0.1911, 0.8277], ["O", 0.9714, 0.6408, 0.7001], ["Al", 0.8356, 0.8923, 0.8331], ["Al", 0.1616, 0.1869, 0.8382], ["N", 0.0312, 0.0642, 0.746], ["N", 0.5218, 0.864, 0.7017], ["Al", 0.8387, 0.2945, 0.6669], ["O", 0.1241, 0.8317, 0.8654], ["N", 0.3633, 0.1809, 0.6468], ["N", 0.4136, 0.9506, 0.8489], ["N", 0.8363, 0.5961, 0.9101], ["Al", 0.686, 0.8459, 0.7144], ["O", 0.3084, 0.6627, 0.9641], ["O", 0.9133, 0.6154, 0.8465], ["Al", 0.3345, 0.8325, 0.9441], ["O", 0.0097, 0.518, 0.9615], ["Al", 0.8796, 0.372, 0.7866], ["O", 0.4148, 0.4207, 0.6993], ["O", 0.8355, 0.6625, 0.6439], ["N", 0.9954, 0.4849, 0.6492], ["O", 0.3485, 0.2971, 0.7494], ["Al", 0.2067, 0.9966, 0.8841], ["Al", 0.9295, 0.0119, 0.89], ["N", 0.4593, 0.6154, 0.7443], ["N", 0.2466, 0.6941, 0.7526], ["Al", 0.5163, 0.168, 0.9358], ["Al", 0.5316, 0.1737, 0.6631], ["N", 0.1812, 0.2196, 0.7998], ["N", 0.9905, 0.0011, 0.9613], ["N", 0.8781, 0.3868, 0.8828], ["O", 0.4992, 0.4808, 0.9621], ["N", 0.3841, 0.7991, 0.9083], ["N", 0.9618, 0.0745, 0.847], ["O", 0.1326, 0.3631, 0.7493], ["O", 0.8245, 0.152, 0.6416], ["O", 0.6588, 0.3356, 0.9638], ["Al", 0.3851, 0.5222, 0.8336], ["Al", 0.6149, 0.3997, 0.8174], ["Al", 0.9066, 0.8871, 0.7629], ["Al", 0.7222, 0.3122, 0.7293], ["N", 0.1649, 0.3363, 0.9613], ["Al", 0.9401, 0.7352, 0.8801], ["Al", 0.9988, 0.6653, 0.6632], ["N", 0.0427, 0.9371, 0.9066], ["O", 0.6532, 0.8478, 0.8394], ["Al", 0.4615, 0.973, 0.8905], ["N", 0.6281, 0.1092, 0.9099], ["N", 0.82, 0.1472, 0.9615], ["O", 0.6788, 0.314, 0.6413]]}, "definitions": "The barrier for holes is the channel's valence edge less the insulator's, and that for electrons is the insulator's conduction edge less the channel's. By our own rule, the glass's valence edge passes over one filled level for every 20 anions, which in oxides usually puts it 0.2 to 0.7 eV under the highest, and with nitrogen can put it further. Its conduction edge passes over up to as many empty levels that are spread over fewer than ten atoms.", "run_times": ["r²SCAN and HSE06 on the channel's crystal (8 atoms): 8 s on 16 vCPUs (Intel Xeon).", "melt, quench and vibrations of the glass with PET-MAD, 6 runs (132 atoms): 2,852 to 2,933 s each on 4 vCPUs (AMD EPYC).", "r²SCAN relaxation of the glass in the DFT code, 6 runs (132 atoms): 133 to 817 s each on 16 vCPUs (AMD EPYC, Intel Xeon).", "levels of the glass in the DFT code, once with HSE06 and twice with dielectric-dependent PBE0, 6 runs (132 atoms): 118 to 254 s each on 16 vCPUs (AMD EPYC, Intel Xeon).", "melt and quench of the insulator on the channel with PET-MAD, 10 runs (303 atoms): 832 to 2,089 s each on 16 vCPUs (AMD EPYC, Intel Xeon).", "r²SCAN relaxation of the stack in the DFT code, 10 runs (399 atoms): 154 to 648 s each on 16 vCPUs (AMD EPYC, Intel Xeon)."]}